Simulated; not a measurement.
{"formula": "CaP", "space_group": "P-6m2", "property": "elastic stiffness", "method": {"name": "r²SCAN, from the stresses under strains of about 1% with the atoms relaxed, at 0 K", "program": "dft", "known_error": "In our tests of r²SCAN on semiconductors and insulators without moments, the bulk modulus was typically 6% from the measured one (167 crystals), and the shear modulus 4%, mostly too high (57)."}, "notes": ["The constants are the independent ones, in Voigt's notation, with x along a and y in the plane of a and b.", "The first three moduli are a polycrystal's, as Hill's means of Reuss's and Voigt's bounds, and they give the sound speeds and the Debye temperature. The hydrostatic bulk modulus is a single crystal's, in the limit of zero pressure. The minimum conductivity is Cahill's estimate of what vibrations alone would carry in the same solid fully disordered, at high temperature, and isn't the crystal's.", "An elastically stable crystal can still have unstable vibrations."], "structure": {"cell": {"a": 4.469, "c": 5.609}, "sites": [["Ca", "1a", 0, 0, 0], ["Ca", "1d", "1/3", "2/3", 0.5], ["P", "2i", "2/3", "1/3", 0.2093]], "relaxed_in": "r²SCAN", "starting_structure": "a calculated one from the Alexandria database"}, "values": {"bulk_modulus_GPa": 53.3, "shear_modulus_GPa": 34.4, "young_modulus_GPa": 85.0, "poisson_ratio": 0.23, "elastically_stable": true, "elastic_constants_GPa": {"C11": 112, "C12": 46.7, "C13": 13.4, "C33": 112, "C44": 28.6}, "density_g_per_cm3": 2.43, "hydrostatic_bulk_modulus_GPa": 52.9, "bulk_modulus_bounds_GPa": [52.9, 53.7], "shear_modulus_bounds_GPa": [33.4, 35.5], "universal_anisotropy_index": 0.33, "bulk_over_shear_modulus": 1.55, "young_moduli_along_x_y_z_GPa": [92.1, 92.1, 110], "linear_compressibilities_along_x_y_z_per_TPa": [5.66, 5.66, 7.59], "longitudinal_sound_speed_km_per_s": 6.39, "transverse_sound_speed_km_per_s": 3.76, "mean_sound_speed_km_per_s": 4.17, "debye_temperature_K": 429, "minimum_lattice_thermal_conductivity_W_per_m_K": 0.92}, "ground_state": {"method": "r²SCAN", "program": "dft", "energy_above_hull_meV_per_atom": 42, "magnetic_order": "none"}, "notes_on_the_results": {"notes": ["The remaining notes are on the crystal's structure and ground state.", "The crystal lies 42 meV per atom above another structure of this formula, one from the Materials Project in space group P-62m.", "At its size, the gap in r²SCAN is typically 20 to 40% too narrow, by our tests, and can be under half the real one."]}, "run_times": {"this_property": ["r²SCAN relaxation in a fixed cell for the elastic constants, 2 runs (4 atoms, 648 k-points, 3 steps): 10 s each on 4 vCPUs (Intel Xeon).", "r²SCAN relaxation in a fixed cell for the elastic constants, 2 runs (4 atoms, 648 k-points): 7 s (3 steps) and 19 s (4 steps) on 16 vCPUs.", "Together these used 8.3 vCPU-minutes."]}}